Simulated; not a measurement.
{"formula": "Bi2O3", "space_group": "P2_1/c", "property": "surface energy and band edges", "of": {"face": "(1 0 -1)", "termination": "Bi (out of BiO), with O (out of BiO) at 0.12 Å and Bi at 0.55 Å beneath it as cut"}, "method": {"name": "r²SCAN on a slab, with HSE06 for the band edges that are marked so", "program": "dft", "known_error": "In our tests on ten faces, ionisation energies were on average 0.4 eV off in HSE06 and 0.8 in r²SCAN, and up to 1.1 and 1.7 too low (MgO), and seven faces' affinities 0.3 and 0.4 eV off on average, and up to 0.9 and 1.2; the surface energy is untested."}, "notes": ["The band edges are the crystal's own, and leave out the face's states in the gap.", "The cut isn't flat, but goes round some atoms.", "The cut breaks 6.5 Bi–O (2.21 Å) bonds per nm², besides 6.5 Bi–O (2.82 Å) contacts, for the two new faces together.", "The slab is bare and stoichiometric. A learned potential (PET-OMat) chose its cut and starting positions, from which r²SCAN relaxed it, with its middle held. A reconstruction may have been missed.", "The remaining notes are on the crystal's structure and ground state.", "With spin–orbit coupling a gap in r²SCAN is usually too narrow, so it needn't be nearer the real one than the gap without."], "values": {"surface_energy_J_per_m2": 0.41, "ionisation_energy_eV": 4.95, "electron_affinity_eV": 2.19, "ionisation_energy_hse06_eV": 5.35, "electron_affinity_hse06_eV": 1.98, "gap_at_face_eV": 2.56, "empty_surface_states_below_conduction_bottom_eV": 0.2, "tensile_surface_stress_averaged_over_directions_N_per_m": 0.2, "outer_atoms_move_out_from_slab_middle_A": {"Bi": -0.17}}, "structure": {"cell": {"a": 5.87, "b": 8.222, "c": 7.514, "beta": 112.94}, "sites": [["Bi", "4e", 0.0239, 0.1821, 0.3623], ["Bi", "4e", 0.4589, 0.5419, 0.723], ["O", "4e", 0.232, 0.5288, 0.9911], ["O", "4e", 0.2652, 0.5478, 0.3731], ["O", "4e", 0.277, 0.1963, 0.2084]], "relaxed_in": "r²SCAN", "starting_structure": "a measured one from the Crystallography Open Database", "slab": {"atoms": 60, "thickness_A": 16.2, "surface_cell": {"a": 7.52, "b": 8.22, "gamma": 90.0}}}, "ground_state": {"method": "r²SCAN", "program": "dft", "energy_above_hull_meV_per_atom": 0, "magnetic_order": "none"}, "notes_on_the_results": {"notes": ["The values leave out spin–orbit coupling, which takes the crystal's gap from 2.76 to 2.48 eV, and can move both band edges.", "The remaining notes are on the crystal's structure and ground state.", "Without spin–orbit coupling, a wide gap in r²SCAN of an oxide of Bi is typically within about 10% of the measured edge of absorption."]}, "run_times": {"this_property": ["The learned potential PET-OMat, first guess at the structure, which DFT may not use (20 atoms): 11 s on 4 vCPUs (AMD EPYC).", "The learned potential PET-OMat, screening and relaxations of candidate slabs, 4 runs: from 1.7 min (at most 128 atoms, 1 face) to 6.8 min (at most 128 atoms, 16 faces) on 16 vCPUs (AMD EPYC), summing to 14 min.", "r²SCAN relaxation in a fixed cell, 6 runs (cell with vacuum): from 3.1 min (40 atoms, 9 k-points, 6 steps) to 15 min (100 atoms, 6 k-points, 7 steps) on 16 vCPUs, summing to 43 min.", "r²SCAN single point, 7 runs (cell with vacuum): from 34 s (40 atoms, 9 k-points) to 2.4 min (100 atoms, 6 k-points) on 16 vCPUs, summing to 7.4 min.", "r²SCAN single point, 5 runs: from 17 s (20 atoms, 36 k-points) to 69 s (40 atoms, 6 k-points, cell with vacuum) on 4 vCPUs (Intel Xeon), summing to 3.5 min.", "r²SCAN single point with band energies, 3 runs (cell with vacuum): from 6.0 min (60 atoms, 9 k-points, bands at 16 k-points) to 11 min (100 atoms, 6 k-points, bands at 17 k-points) on 16 vCPUs, summing to 25 min.", "r²SCAN single point with band energies, 2 runs (20 atoms, bands at 1 k-point): 19 s (24 k-points) and 33 s (36 k-points) on 4 vCPUs (Intel Xeon).", "HSE06 single point with band energies (20 atoms, 36 k-points, bands at 4 k-points): 4.2 min on 16 vCPUs (Intel Xeon).", "HSE06 single point, 3 runs (cell with vacuum): from 10 min (40 atoms, 6 k-points) to 3.1 h (60 atoms, 4 k-points) on 16 vCPUs, summing to 3.6 h.", "Together these used 84 vCPU-hours.", "These runs were for 3 cuts of its faces together."]}}